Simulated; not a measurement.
{"formula": "Li2AgPaS4", "space_group": "P2/m", "property": "orbital make-up of the electronic states", "method": {"name": "r²SCAN, with Löwdin's projections of the states", "program": "our DFT code", "known_error": "In our tests on 61 crystals, our DFT code and VASP agreed within 0.05 eV on a centre and 1 point on a share nine times in ten, but another choice of orbitals often changes a share by 10 to 60% of itself, and typically moves a centre by 0.1 eV, or by 0.3 for an early metal's d and 0.7 for a metal's p."}, "notes": ["Our DFT code projects the states on free atoms' orbitals, made orthogonal by Löwdin's method, and our own script averages over energy, so counts and shares are approximate.", "A shell's centre is the mean energy of the middle 80% of its filled states, over all its element's atoms, and its marks are the means around their 10% and 90% points. Its count includes its share of the bonds, so a formally empty shell has one too.", "Energies are from the valence-band top, and states are counted down to −12 eV, or −17 for Pa 6d and S 3p. A shell may have gaps between its marks, so its centre is a mean and needn't be a level. Weight in a distant band can pull a mark far out, and the centre too.", "In reality the 5f states of Pa are much changed by spin–orbit coupling and by correlation, which are left out, so their figures are only a rough guide.", "The shares of the highest filled and the lowest empty state are means over any states that are degenerate with them. Those within 0.3 eV can differ, since a flatter band nearby can outweigh that state.", "The rest of the states lies in shells that aren't named, such as most elements' outer s, or in no orbital, as between the atoms. Most metals' empty p shells aren't projected on, so their neighbours' counts and shares take in part of that weight.", "The d shell of Pa is wide enough to take in part of the neighbours' states, so its weight in the filled states can be too high.", "The remaining notes are on the crystal's structure and ground state.", "Few compounds of Pa have been made, so a missing competing phase is likelier than usual.", "r²SCAN puts Cu's and Ag's filled d levels too high, so such a compound's gap is typically 0.6 to 1.1 eV too narrow, and can close.", "With spin–orbit coupling a gap in r²SCAN is usually too narrow, so it needn't be nearer the real one than the gap without."], "values": {"filled_shells": {"Ag 4d": {"electrons_per_atom": 9.8, "centre_eV": -3.47, "lower_mark_eV": -4.5, "upper_mark_eV": -1.6}, "Pa 6d": {"electrons_per_atom": 2.7, "centre_eV": null, "lower_mark_eV": null, "upper_mark_eV": -2.3}, "Pa 5f": {"electrons_per_atom": 1.7, "centre_eV": -2.14, "lower_mark_eV": -3.8, "upper_mark_eV": -0.9}, "S 3p": {"electrons_per_atom": 4.7, "centre_eV": -3.0, "lower_mark_eV": -4.7, "upper_mark_eV": -1.1}}, "shares_within_0.3_eV_of_the_valence_band_top_percent": {"S 3p": 70, "Ag 4d": 23, "Pa 5f": 4, "Pa 6d": 1, "the rest": 2}, "shares_within_0.3_eV_of_the_conduction_band_bottom_percent": {"Pa 5f": 92, "Pa 6d": 4, "S 3p": 2, "the rest": 2}, "shares_of_the_highest_filled_state_percent": {"S 3p": 75, "Ag 4d": 23, "Pa 6d": 1, "the rest": 1}, "shares_of_the_lowest_empty_state_percent": {"Pa 5f": 96, "the rest": 4}}, "structure": {"cell": {"a": 6.35, "b": 3.998, "c": 6.508, "beta": 107.31}, "sites": [["Li", "1a", 0, 0, 0], ["Li", "1e", 0.5, 0.5, 0], ["Ag", "1f", 0, 0.5, 0.5], ["Pa", "1g", 0.5, 0, 0.5], ["S", "2m", 0.2613, 0, 0.7556], ["S", "2n", 0.265, 0.5, 0.2529]], "relaxed_in": "r²SCAN", "starting_structure": "a calculated one from the Alexandria database"}, "ground_state": {"method": "r²SCAN", "program": "our DFT code", "energy_above_hull_meV_per_atom": 30, "magnetic_order": "none"}, "notes_on_the_results": {"notes": ["Part of Pa 6d lies far down, among the s bands, which pull its lower mark down to −12.9 eV, and can pull its centre too, which comes out at −5.38 eV, so neither is given as a value."]}, "run_times": {"this_property": ["Our DFT code, r²SCAN single point with density of states (8 atoms, 200 k-points, 1,134-point k-mesh for the density of states): 20 s on 16 vCPUs (Intel Xeon)."]}}